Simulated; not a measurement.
{"formula": "Na2ZrGeTe4", "space_group": "P2/m", "property": "spin–orbit splittings at the band edges", "method": {"name": "r²SCAN with spin–orbit coupling", "program": "dft", "known_error": "In our tests on 11 semiconductors with no atom heavier than tellurium, r²SCAN's split-off energies were typically 5% under the measured ones (in Carrier and Wei, arXiv:cond-mat/0403409), while its gaps are usually too narrow, and its spin splittings have had only one test against measurement (Sakano et al., arXiv:1205.3005)."}, "notes": ["The bands, and so the gap, were made self-consistent with spin–orbit coupling, with no atom moved.", "The crystal has an inversion, which with time reversal keeps every level twofold, so no band's spins are split.", "Coordinates of k are in the reciprocal axes of the conventional cell."], "caution": "The crystal's structure or ground state is in some doubt; see the notes after the results.", "values": {"r²SCAN_gap_without_the_coupling_eV": 0.23, "r²SCAN_gap_with_the_coupling_eV": 0.21, "valence_top_at": "zone-boundary point k = (0, 0.5, 0)", "conduction_bottom_at": "Γ", "valence_spin_splitting_meV": 0, "valence_spin_splitting_coefficient_α_eV_Å": 0, "conduction_spin_splitting_meV": 0, "conduction_spin_splitting_coefficient_α_eV_Å": 0}, "structure": {"cell": {"a": 7.421, "b": 4.219, "c": 7.689, "beta": 107.69}, "sites": [["Na", "1a", 0, 0, 0], ["Na", "1e", 0.5, 0.5, 0], ["Zr", "1f", 0, 0.5, 0.5], ["Ge", "1g", 0.5, 0, 0.5], ["Te", "2m", 0.2387, 0, 0.7203], ["Te", "2n", 0.2537, 0.5, 0.2786]], "relaxed_in": "r²SCAN+rVV10", "starting_structure": "a calculated one from the Alexandria database"}, "ground_state": {"method": "r²SCAN+rVV10", "program": "dft", "energy_above_hull_meV_per_atom": 21, "magnetic_order": "none"}, "notes_on_the_results": {"notes": ["Without the coupling, neither edge is a threefold level that lies clear of the other bands, so no split-off energy is given.", "The remaining notes are on the crystal's structure and ground state.", "In r²SCAN+rVV10, a gap as narrow as this crystal's is often half the real one, or less."]}, "run_times": {"this_property": ["r²SCAN single point, 2 runs (8 atoms): 10 s (48 k-points) and 14 s (168 k-points) on 4 vCPUs (Intel Xeon).", "r²SCAN single point with band energies (8 atoms, 96 k-points, bands at 181 k-points): 15 s on 16 vCPUs (Intel Xeon).", "r²SCAN single point with band energies (8 atoms, 96 k-points, bands at 26 k-points): 19 s on 4 vCPUs (Intel Xeon).", "r²SCAN+SOC single point with band energies (8 atoms, 72 k-points, with a search for the band edges over many further k-points): 15 s on 16 vCPUs (Intel Xeon).", "Together these used 11 vCPU-minutes."]}}